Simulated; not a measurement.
{"formula": "BiSb3S6", "space_group": "P2_1/m", "property": "vacancy", "of": {"defect": "Bi vacancy", "charge": 0}, "method": {"name": "r²SCAN+rVV10 supercell, relaxed in a fixed cell", "program": "dft", "known_error": "In 25 pure metals the vacancy's energy was 0.3 eV from the measured one on average and up to 1.1 eV off, and five vacancies other than O's in compounds with a gap were 0.2 to 1.1 eV too low; no alloy or metallic compound was checked, and of magnetic compounds only two oxides, whose O vacancies were 0.3 and 0.9 eV too high."}, "notes": ["It is in a supercell of 60 atoms that repeats every 11.3 Å.", "In the compound the chemical potential of Bi is at most its element's, and wherever it is lower, the vacancy costs less by as much.", "This functional tends to spread holes that may really be localised, with a distortion and a deep level, and no starting structure was made to localise a single one.", "Only the neutral defect was calculated, though in a crystal with a gap a charged one may cost less.", "The values leave out spin–orbit coupling.", "The remaining notes are on the crystal's structure and ground state.", "Without spin–orbit coupling, a narrow gap in r²SCAN+rVV10 of a compound of Sb, Te, Hg or Tl can be too wide as well as too narrow.", "With spin–orbit coupling a gap in r²SCAN+rVV10 is usually too narrow, so it needn't be nearer the real one than the gap without."], "caution": "Some of these results are doubtful; see the notes after them.", "values": {"formation_energy_with_its_atom_put_in_its_element_eV": 2.75, "the_same_with_no_atom_moved_eV": 4.08, "element_as": "rhombohedral Bi (space group R-3m)", "change_of_net_moment_muB": null}, "structure": {"cell": {"a": 11.314, "b": 3.868, "c": 11.591, "beta": 100.21}, "sites": [["Bi", "2e", 0.1803, 0.25, 0.0144], ["Sb", "2e", 0.3419, 0.25, 0.4112], ["Sb", "2e", 0.5783, 0.25, 0.1589], ["Sb", "2e", 0.9665, 0.25, 0.6916], ["S", "2e", 0.1245, 0.25, 0.4525], ["S", "2e", 0.2715, 0.25, 0.7945], ["S", "2e", 0.62, 0.25, 0.4437], ["S", "2e", 0.6159, 0.25, 0.9572], ["S", "2e", 0.7844, 0.25, 0.7751], ["S", "2e", 0.9591, 0.25, 0.1152]], "relaxed_in": "r²SCAN+rVV10", "starting_structure": "a calculated one from the Alexandria database"}, "ground_state": {"method": "r²SCAN+rVV10", "program": "dft", "energy_above_hull_meV_per_atom": 22, "magnetic_order": "none"}, "notes_on_the_results": {"notes": ["In the unrelaxed cell, electrons or holes crowd the bands, for which our own rough estimate has taken 0.31 eV off. Without such corrections, relaxing gains 1.58 eV.", "Relaxing moves the nearest atoms: 8 S by between 0.37 Å inwards and 0.24 Å outwards. That counts only the distance from the site, and the whole move is up to 0.88 Å. The distances that shorten by 0.4 Å or more, to under 3.6 Å, are 1 S–S from 3.55 to 2.07 Å, 1 S–Sb from 3.05 to 2.53 Å and 1 S–S from 3.87 to 3.41 Å.", "It has no moment in this cell, where both spins share an odd number of electrons equally, though a lone vacancy would have at least one unpaired. The crystal's gap in r²SCAN+rVV10 is 0.98 eV, and the vacancy leaves 1.0 holes in the valence band or near it. Electrons or holes crowd the band of so small a cell, and an estimate of that, 0.07 eV, has been taken off the energy.", "One Sb lies 9.1 Å away, about as far as the supercell reaches, yet its bond to one S, which is 6.2 Å from the defect, goes from 3.06 to 3.19 Å. So the distortion may be that of the defect and its copies together, and a lone one's may differ. A learned potential (PET-OMat) gave DFT its first guess. It also pushed the atoms around this vacancy to look for other minima, and the lowest that it reached in that way led DFT to a higher form. Eight further starting structures for DFT had a new bond between two of the vacancy's anions, or one anion moved into the empty site. One of the second kind gave the lowest form. Also relaxed: the same site from a pushed guess, 0.15 eV higher (its largest move is S's 1.16 Å and its shortest new contact is S–S at 2.08 Å); the same site from a starting structure with bonded anions, 0.28 eV higher (its largest move is S's 1.21 Å and its shortest new contact is S–S at 2.08 Å); the same site from a starting structure with an anion in the empty site, 0.45 eV higher (its largest move is S's 2.43 Å, its shortest new contact is S–S at 2.07 Å and its highest filled level lies about 1.1 eV above the valence band); the same site from its first guess, 0.57 eV higher; the same site from a starting structure with an anion in the empty site, 0.77 eV higher."]}, "run_times": {"this_property": ["The learned potential PET-OMat, relaxations of a supercell with a vacancy (59 atoms, 1 defect position): 36 s on 16 vCPUs (Intel Xeon).", "r²SCAN+rVV10 relaxation in a fixed cell, 13 runs (8 k-points): from 47 s (59 atoms, 10 steps) to 2.0 min (59 atoms, spin-polarised, 8 steps) on 16 vCPUs (AMD EPYC), summing to 18 min.", "r²SCAN+rVV10 single point, 25 runs (59 atoms): from 24 s (8 k-points) to 72 s (36 k-points) on 16 vCPUs (AMD EPYC), summing to 20 min.", "r²SCAN+rVV10 single point, 2 runs (20 atoms): 22 s (108 k-points) and 32 s (24 k-points) on 4 vCPUs.", "Together these used 10 vCPU-hours.", "Its runs, timed or not, include those on the perfect crystal, but not any shared ones behind its element's energy."]}}